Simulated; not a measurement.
{"formula": "AgCuCl4", "space_group": "C2/c", "property": "relaxed structure and formation energy", "method": {"name": "r²SCAN+rVV10", "program": "dft", "known_error": "On crystals of molecules or chains in our tests, it missed measured formation enthalpies by 0.07 eV per atom and volumes by 3% on average. Its competing phases and elements may have used any of our builds. Put on one zero, their energies agreed within 0.13 meV per atom in nine of ten, but about one magnetic run in fifty ended in another state."}, "notes": ["The hull is built from a list of measured and predicted phases of these elements, in the same method. Most of those were relaxed by a learned potential and then loosely by DFT, which in a few left the potential's cell as it was.", "In our tests the cohesive energies of 22 transition metals missed by 0.4 eV per atom on average, and a compound carries its elements' errors in proportion.", "A label such as Cl1 counts that element's sites, in the structure's order.", "The formation energy is relative to fcc Ag, fcc Cu and Cl₂ molecules.", "r²SCAN binds monovalent Cu in halides too weakly against divalent Cu and the metal, by 0.3 to 0.5 eV for each Cu atom in our tests against measurement. So it makes the real CuCl, CuBr and CuI unstable, and halides with less Cu too stable.", "Its gap is called direct or indirect in the zone of the magnetic cell, which is twice as large as the crystal's primitive cell and folds its bands.", "Without a U, the gap in r²SCAN+rVV10 of a compound with moments on an open d shell can be several times too narrow.", "r²SCAN+rVV10 can choose the wrong magnetic order, or give one to a crystal that really has none."], "caution": "Some of these results are doubtful; see the notes after them.", "values": {"formation_energy_eV_per_atom": -0.677, "energy_above_hull_meV_per_atom": 13, "cohesive_energy_eV_per_atom": 2.77, "band_gap_eV": 0.5, "gap_is_direct": false, "least_direct_gap_eV": 0.57, "density_g_per_cm3": 3.76, "volume_Å3_per_atom": 23.07, "magnetic_order": "antiferromagnetic", "kind_of_order_is_decided_in_this_method": true, "net_moment_μB_per_formula_unit": 0.0, "dimensions_of_bonding": 1, "is_polar": false, "nearest_neighbours_Å": {"Cu–Cl": 2.25, "Ag–Cl": 2.43}, "neighbours": {"Ag": "6 Cl (2 at 2.43, 2 at 2.48 and 2 at 3.04 Å) [AgCl₆ octahedron, uneven bonds, angles 83 to 100°]", "Cu": "6 Cl (2 at 2.25, 2 at 2.30 and 2 at 2.98 Å)", "Cl1": "2 Cu at 2.30 and 2.98 Å and 2 Ag at 2.48 and 3.04 Å", "Cl2": "1 Cu at 2.25 Å and 1 Ag at 2.43 Å (Cu–Cl–Ag 94°)"}, "shortest_distances_of_other_pairs_Å": {"Ag–Cu": 3.44, "Cu–Cu": 3.94, "Ag–Ag": 3.97}, "lowest_mixture_of_other_formulas": [{"formula": "CuCl2", "space_group": "C2/m", "share_of_atoms": 0.5, "formation_energy_eV_per_atom": -0.804, "structure_is_from": "the Materials Project"}, {"formula": "Ag3Cl5", "space_group": "C2/m", "share_of_atoms": 0.444, "formation_energy_eV_per_atom": -0.621, "structure_is_by_analogy": true}, {"formula": "Cl2", "space_group": "Cmce", "share_of_atoms": 0.056, "formation_energy_eV_per_atom": -0.207, "structure_is_from": "the Materials Project"}], "energy_above_that_mixture_meV_per_atom": 13}, "structure": {"cell": {"a": 6.874, "b": 13.446, "c": 6.938, "beta": 120.29}, "sites": [["Ag", "4e", 0, 0.1759, 0.25], ["Cu", "4e", 0, 0.6784, 0.25], ["Cl", "8f", 0.2369, 0.1998, 0.7549], ["Cl", "8f", 0.2309, 0.4407, 0.7516]], "relaxed_in": "r²SCAN+rVV10", "before_relaxation": {"source": "a calculated one from the Alexandria database", "space_group": "C2/c", "cell": {"a": 6.955, "b": 14.173, "c": 7.677, "beta": 116.68}, "sites": [["Ag", "4e", 0, 0.1763, 0.25], ["Cu", "4e", 0, 0.6776, 0.25], ["Cl", "8f", 0.2265, 0.2081, 0.7445], ["Cl", "8f", 0.2261, 0.4354, 0.7472]]}}, "notes_on_the_results": {"notes": ["DFT reaches this structure both by itself and after a learned potential has taken the relaxation's first steps. No distortion of lower symmetry was looked for, except any that an order of spins or orbitals brings, so the crystal may be unstable against one.", "Through its 6 Cl, Ag shares edges with 2 Ag and 4 Cu, and corners with 2 Cu. Through its 6 Cl, Cu shares edges with 4 Ag and 2 Cu, and corners with 2 Ag.", "The strongest bonds, judged by their lengths, form chains, and the shortest contact between those is Cu–Cl at 2.98 Å.", "Learned potentials relaxed some other structures of this formula and put them higher, and DFT didn't calculate them, so one may still be lower.", "In its magnetic order, a distortion strains the crystal by up to 0.4% and shifts atoms by up to 0.01 Å, which is averaged out in the structure that is given."]}, "run_times": {"relaxation_and_ground_state": ["The learned potential PET-MAD, first guess at the structure, which DFT may not use (12 atoms): 14 s on 4 vCPUs (Intel Xeon).", "r²SCAN+rVV10 single point, 3 runs (12 atoms): from 16 s (90 k-points, light settings) to 40 s (32 k-points, spin-polarised) on 4 vCPUs (Intel Xeon), summing to 95 s.", "r²SCAN+rVV10 single point, 31 runs (spin-polarised, light settings): from 6 s (12 atoms, 60 k-points) to 55 s (24 atoms, 72 k-points) on 16 vCPUs (Intel Xeon), summing to 12 min.", "r²SCAN+rVV10 relaxation, 8 runs (spin-polarised): from 21 s (12 atoms, 60 k-points, 2 steps) to 84 s (12 atoms, 135 k-points, 9 steps) on 16 vCPUs (Intel Xeon), summing to 7.2 min.", "r²SCAN+rVV10 single point with band energies, 3 runs (24 atoms, 80 k-points, spin-polarised): from 77 s (bands at 34 k-points) to 2.2 min (bands at 148 k-points) on 16 vCPUs (Intel Xeon), summing to 4.8 min.", "Together these used 6.4 vCPU-hours."]}}